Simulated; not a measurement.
{"material": "amorphous BaO on SiGe", "family": "amorphous insulators on silicon, germanium and other cubic channels", "design": {"channel": "SiGe", "host": "Ba", "guest": null, "share": 0.1, "nitrogen": 0}, "what": "one periodic stack of partly crystallised BaO and SiGe(001), with two interfaces", "formula": "Ba51Ge44O67Si44", "method": "A stack is periodic, with two abrupt interfaces on SiGe(001), and has no native oxide, interlayer, hydrogen or fixed charge. The insulator has just enough extra anions to take the electrons of the faces' cut bonds. The channel is an unstrained, ordered cell of eight atoms, and not a random alloy. The insulator was melted and quenched between the faces by the learned potential PET-MAD, with every mass set to 25 u, under restraints that keep the channel whole, its back bonds free of anions, the anions apart and the film unpolarised. Then r²SCAN relaxed it for up to about eight steps at one k-point, with the channel's inner planes held, and lined up the two sides by the potentials at their atoms. The insulator's edges are medians over 6 cells of the glass alone, which PET-MAD quenched and r²SCAN relaxed. They are from PBE0 with 1/ε∞ of exact exchange, in one snapshot of PET-MAD's zero-point and 300 K vibrations. The channel's edges are HSE06's at r²SCAN's lattice, with the valence edge raised as spin–orbit coupling raises r²SCAN's. The code is our DFT code, but for the channel's lattice and spin–orbit shift and the glass's ε∞, which are VASP's.", "check_against_measurements": {"summary": "This method failed its check, against internal photoemission from one group on 12 channels and photoemission from seven groups on silicon. Between channels, a change in the insulator's conduction edge over the channel's valence edge was 0.68 eV off (root mean square), where 0.5 was allowed and predicting no change gives 0.70. A change of insulator was 0.69 eV off for electrons, against 0.64, and 0.87 for holes, against 0.92. Without silica, both were about twice as far off as predicting no change. Against internal photoemission, the conduction edges of insulators other than silica lay 0.5 eV too low on silicon, on average, and 0.5 eV too high on germanium. Barriers for holes were 0.7 eV too high on average, and Al₂O₃'s and HfO₂'s on silicon 0.9 to 2.3 eV too high. Nine of the alloy channels weren't compared, SiGe among them. The channel's gap, which the barrier for electrons subtracts, is unchecked, as are the density, the permittivity and the bonds.", "properties": {}}, "caveats": ["The potential feels no long-range field, and it sets where the ions near the interface end up, and so the interface's dipole. Melting eight pairs again in r²SCAN moved their mean barriers by up to 0.7 eV, and the standard errors leave that out.", "A stack has a gap if r²SCAN gives it over 0.3 eV at its one k-point. The others are averaged in, and the mean is unsound if they are the majority.", "By our own rule, a cell is partly crystallised if its cations' strongest Bragg peak is over half a perfect crystal's. Glassy ones have 0.15 to 0.4 of it, and some lie between.", "The hybrid's gaps of these glasses can miss those of real films by about 2 eV either way. Silica's is 9.9 eV against a measured 8.9 (Afanas'ev and Stesmans, 2000)."], "this_stack": {"electron_barrier_ev": 1.383, "hole_barrier_ev": 1.432, "r2scan_gap_at_one_k_point_ev": 1.089}, "mean_of_all_stacks": {"electron_barrier_ev": 0.927, "hole_barrier_ev": 1.889, "percent_with_a_gap": 80.0}, "partly_crystallised": true, "strongest_bragg_peak_of_the_cations": 0.523, "mean_atom_of_the_channel_faces": {"bonds_to_insulator_anions": 2.0, "bonds_to_insulator_cations": 0.0, "bonds_along_the_face": 0.0, "share_with_under_four_bonds": 0.0}, "largest_force_left_ev_angstrom": 0.091, "quench_ps": 13.8, "structure_from_learned_potential": {"lattice_angstrom": [[11.106, 0.0, 0.0], [0.0, 11.106, 0.0], [0.0, 0.0, 39.035]], "sites_fractional": [["Si", 0.0197, 0.0042, 0.357], ["Ge", 0.2262, 0.2349, 0.3587], ["Si", 0.0153, 0.5116, 0.3574], ["Ge", 0.2339, 0.7234, 0.3552], ["Si", 0.5111, 0.0134, 0.3549], ["Ge", 0.7353, 0.2231, 0.354], ["Si", 0.5241, 0.5054, 0.358], ["Ge", 0.7239, 0.7347, 0.3561], ["Si", 0.1149, 0.3722, 0.3214], ["Ge", 0.3748, 0.1279, 0.3213], ["Si", 0.1221, 0.8696, 0.3206], ["Ge", 0.3818, 0.6114, 0.3218], ["Si", 0.6233, 0.3716, 0.3204], ["Ge", 0.8815, 0.1114, 0.3205], ["Si", 0.611, 0.8706, 0.3199], ["Ge", 0.8783, 0.6245, 0.3222], ["Si", 0.999, 0.246, 0.2852], ["Ge", 0.2469, 0.9991, 0.2854], ["Si", 0.9999, 0.7481, 0.285], ["Ge", 0.245, 0.4953, 0.2856], ["Si", 0.5005, 0.2498, 0.2849], ["Ge", 0.7436, 0.9946, 0.2851], ["Si", 0.4961, 0.7439, 0.2847], ["Ge", 0.7488, 0.4999, 0.2855], ["Si", 0.1223, 0.125, 0.249], ["Ge", 0.3778, 0.375, 0.249], ["Si", 0.1223, 0.625, 0.249], ["Ge", 0.3778, 0.875, 0.249], ["Si", 0.6223, 0.125, 0.249], ["Ge", 0.8778, 0.375, 0.249], ["Si", 0.6223, 0.625, 0.249], ["Ge", 0.8778, 0.875, 0.249], ["Si", 0.0027, 0.0, 0.2134], ["Ge", 0.2472, 0.25, 0.2134], ["Si", 0.0027, 0.5, 0.2134], ["Ge", 0.2472, 0.75, 0.2134], ["Si", 0.5027, 0.0, 0.2134], ["Ge", 0.7472, 0.25, 0.2134], ["Si", 0.5027, 0.5, 0.2134], ["Ge", 0.7472, 0.75, 0.2134], ["Si", 0.1223, 0.375, 0.1778], ["Ge", 0.3778, 0.125, 0.1778], ["Si", 0.1223, 0.875, 0.1778], ["Ge", 0.3778, 0.625, 0.1778], ["Si", 0.6223, 0.375, 0.1778], ["Ge", 0.8778, 0.125, 0.1778], ["Si", 0.6223, 0.875, 0.1778], ["Ge", 0.8778, 0.625, 0.1778], ["Si", 0.0027, 0.25, 0.1423], ["Ge", 0.2472, 0.0, 0.1423], ["Si", 0.0027, 0.75, 0.1423], ["Ge", 0.2472, 0.5, 0.1423], ["Si", 0.5027, 0.25, 0.1423], ["Ge", 0.7472, 0.0, 0.1423], ["Si", 0.5027, 0.75, 0.1423], ["Ge", 0.7472, 0.5, 0.1423], ["Si", 0.1223, 0.125, 0.1067], ["Ge", 0.3778, 0.375, 0.1067], ["Si", 0.1223, 0.625, 0.1067], ["Ge", 0.3778, 0.875, 0.1067], ["Si", 0.6223, 0.125, 0.1067], ["Ge", 0.8778, 0.375, 0.1067], ["Si", 0.6223, 0.625, 0.1067], ["Ge", 0.8778, 0.875, 0.1067], ["Si", 0.0014, 0.003, 0.0704], ["Ge", 0.246, 0.2508, 0.0693], ["Si", 0.9988, 0.5053, 0.0713], ["Ge", 0.2526, 0.7447, 0.0714], ["Si", 0.4974, 0.0074, 0.071], ["Ge", 0.7509, 0.2463, 0.0709], ["Si", 0.5031, 0.5012, 0.0702], ["Ge", 0.7443, 0.7525, 0.0697], ["Si", 0.1165, 0.3812, 0.0357], ["Ge", 0.3806, 0.1324, 0.032], ["Si", 0.1248, 0.8725, 0.0384], ["Ge", 0.3862, 0.6284, 0.033], ["Si", 0.6247, 0.3727, 0.0365], ["Ge", 0.8835, 0.1294, 0.0325], ["Si", 0.6159, 0.8839, 0.0359], ["Ge", 0.8788, 0.6308, 0.0339], ["Si", 0.9849, 0.2808, 0.9979], ["Ge", 0.2615, 0.9776, 0.0011], ["Si", 0.0242, 0.7417, 0.0011], ["Ge", 0.2308, 0.5189, 1.0], ["Si", 0.5267, 0.244, 0.9975], ["Ge", 0.7271, 0.0212, 0.9992], ["Si", 0.4864, 0.7809, 0.9982], ["Ge", 0.7632, 0.4827, 0.0003], ["Ba", 0.5306, 0.9747, 0.9162], ["Ba", 0.2393, 0.7107, 0.7564], ["O", 0.7122, 0.8327, 0.8808], ["Ba", 0.4913, 0.2206, 0.4187], ["O", 0.0693, 0.6539, 0.8896], ["O", 0.2423, 0.1194, 0.8072], ["O", 0.8749, 0.3501, 0.4673], ["O", 0.8763, 0.3719, 0.9851], ["Ba", 0.9723, 0.7107, 0.425], ["Ba", 0.2715, 0.5244, 0.4287], ["O", 0.2775, 0.7566, 0.3977], ["O", 0.4518, 0.9803, 0.3914], ["O", 0.6314, 0.8086, 0.6378], ["O", 0.2511, 0.2622, 0.4031], ["O", 0.8377, 0.0015, 0.7938], ["Ba", 0.5184, 0.4726, 0.7548], ["Ba", 0.9874, 0.0235, 0.9384], ["O", 0.0496, 0.1413, 0.6536], ["O", 0.9041, 0.0478, 0.469], ["O", 0.2145, 0.3637, 0.8829], ["Ba", 0.4834, 0.534, 0.9349], ["O", 0.5946, 0.49, 0.6325], ["O", 0.4036, 0.0369, 0.6428], ["Ba", 0.7476, 0.4675, 0.4255], ["Ba", 0.038, 0.4552, 0.919], ["O", 0.3761, 0.299, 0.7222], ["O", 0.7463, 0.1985, 0.6371], ["O", 0.5529, 0.6864, 0.729], ["O", 0.3848, 0.8199, 0.5601], ["O", 0.1168, 0.6219, 0.4692], ["Ba", 0.1902, 0.3666, 0.7562], ["O", 0.6483, 0.8565, 0.483], ["Ba", 0.8357, 0.7819, 0.6017], ["O", 0.3736, 0.8669, 0.986], ["Ba", 0.7851, 0.1981, 0.5065], ["Ba", 0.7087, 0.8359, 0.7594], ["O", 0.3204, 0.5254, 0.7888], ["O", 0.348, 0.9067, 0.4688], ["O", 0.8876, 0.3126, 0.5551], ["O", 0.1215, 0.6086, 0.3692], ["O", 0.5877, 0.1469, 0.4687], ["Ba", 0.7491, 0.401, 0.8354], ["O", 0.9796, 0.9499, 0.3932], ["O", 0.1222, 0.6391, 0.9885], ["O", 0.8976, 0.3148, 0.8806], ["O", 0.8045, 0.9711, 0.5646], ["Ba", 0.5708, 0.3102, 0.6683], ["O", 0.9811, 0.8056, 0.9664], ["Ba", 0.2763, 0.2282, 0.9377], ["Ba", 0.4753, 0.6678, 0.6077], ["Ba", 0.5858, 0.6854, 0.8499], ["O", 0.6268, 0.1525, 0.8849], ["O", 0.117, 0.1123, 0.3667], ["O", 0.6223, 0.1399, 0.9845], ["Ba", 0.7729, 0.7445, 0.939], ["Ba", 0.2535, 0.1431, 0.6803], ["Ba", 0.7915, 0.4515, 0.5979], ["O", 0.048, 0.2365, 0.9632], ["Ba", 0.4296, 0.1319, 0.764], ["Ba", 0.7067, 0.6263, 0.6789], ["Ba", 0.605, 0.0196, 0.6153], ["Ba", 0.858, 0.8676, 0.5092], ["O", 0.6201, 0.1084, 0.3655], ["Ba", 0.9247, 0.1413, 0.5971], ["Ba", 0.4529, 0.2566, 0.855], ["O", 0.8074, 0.6367, 0.5524], ["O", 0.7126, 0.521, 0.9591], ["O", 0.4325, 0.6142, 0.4685], ["O", 0.3155, 0.7329, 0.6474], ["O", 0.5892, 0.4715, 0.8786], ["O", 0.6194, 0.6122, 0.3694], ["O", 0.8681, 0.757, 0.7185], ["O", 0.7713, 0.2477, 0.3974], ["O", 0.4835, 0.3102, 0.9632], ["Ba", 0.9547, 0.5049, 0.5087], ["O", 0.588, 0.0102, 0.7346], ["Ba", 0.7971, 0.0382, 0.8554], ["Ba", 0.2341, 0.9706, 0.4201], ["O", 0.1042, 0.5534, 0.7297], ["Ba", 0.5092, 0.7743, 0.4287], ["Ba", 0.9865, 0.2279, 0.4269], ["O", 0.3555, 0.0879, 0.8911], ["Ba", 0.0661, 0.0279, 0.7716], ["O", 0.4801, 0.4437, 0.3928], ["Ba", 0.244, 0.8992, 0.6111], ["Ba", 0.0998, 0.6296, 0.6656], ["Ba", 0.7477, 0.1795, 0.7562], ["Ba", 0.8898, 0.5606, 0.7491], ["O", 0.1447, 0.7759, 0.8102], ["O", 0.3805, 0.7348, 0.8846], ["O", 0.2032, 0.0051, 0.9602], ["Ba", 0.0891, 0.2195, 0.8512], ["O", 0.5914, 0.2762, 0.7975], ["Ba", 0.9136, 0.307, 0.682], ["O", 0.2611, 0.4825, 0.957], ["Ba", 0.7437, 0.0017, 0.4272], ["Ba", 0.4549, 0.8601, 0.6912], ["Ba", 0.6381, 0.6432, 0.5069], ["Ba", 0.2465, 0.9395, 0.8517], ["Ba", 0.9826, 0.9395, 0.6854], ["O", 0.1957, 0.9597, 0.7184], ["O", 0.9562, 0.4672, 0.3926], ["Ba", 0.2843, 0.7303, 0.505], ["O", 0.712, 0.3945, 0.7154], ["O", 0.7843, 0.6136, 0.8105], ["Ba", 0.2533, 0.5788, 0.8491], ["O", 0.0292, 0.8257, 0.6342], ["O", 0.5513, 0.7401, 0.9636], ["O", 0.7505, 0.7846, 0.3978], ["O", 0.0312, 0.0015, 0.875], ["O", 0.7615, 0.9714, 0.9576], ["Ba", 0.7213, 0.2972, 0.9246], ["Ba", 0.4965, 0.9901, 0.5093], ["Ba", 0.2118, 0.7608, 0.9308], ["O", 0.9118, 0.512, 0.651], ["O", 0.8167, 0.6273, 0.4679], ["O", 0.9858, 0.2333, 0.7473], ["Ba", 0.9491, 0.7567, 0.8425]]}, "structure_after_r2scan": {"lattice_angstrom": [[11.106, 0.0, 0.0], [0.0, 11.106, 0.0], [0.0, 0.0, 39.035]], "sites_fractional": [["Si", 0.0205, 0.0054, 0.3565], ["Ge", 0.226, 0.2357, 0.3582], ["Si", 0.0147, 0.5147, 0.357], ["Ge", 0.235, 0.7239, 0.3546], ["Si", 0.5131, 0.0146, 0.3541], ["Ge", 0.7364, 0.2248, 0.3538], ["Si", 0.5241, 0.5086, 0.357], ["Ge", 0.7252, 0.7369, 0.3552], ["Si", 0.1144, 0.3724, 0.3215], ["Ge", 0.3754, 0.1294, 0.321], ["Si", 0.1232, 0.8699, 0.3205], ["Ge", 0.3811, 0.6135, 0.3209], ["Si", 0.624, 0.3719, 0.3204], ["Ge", 0.8814, 0.1132, 0.3203], ["Si", 0.6117, 0.8702, 0.3193], ["Ge", 0.8787, 0.627, 0.3216], ["Si", 0.9993, 0.2463, 0.2848], ["Ge", 0.2474, 0.9994, 0.2852], ["Si", 0.0008, 0.7493, 0.2845], ["Ge", 0.2444, 0.4946, 0.2852], ["Si", 0.5011, 0.2507, 0.2846], ["Ge", 0.7439, 0.995, 0.2847], ["Si", 0.4963, 0.7446, 0.284], ["Ge", 0.7491, 0.5001, 0.2852], ["Si", 0.1223, 0.125, 0.249], ["Ge", 0.3778, 0.375, 0.249], ["Si", 0.1223, 0.625, 0.249], ["Ge", 0.3778, 0.875, 0.249], ["Si", 0.6223, 0.125, 0.249], ["Ge", 0.8778, 0.375, 0.249], ["Si", 0.6223, 0.625, 0.249], ["Ge", 0.8778, 0.875, 0.249], ["Si", 0.0027, 0.0, 0.2134], ["Ge", 0.2472, 0.25, 0.2134], ["Si", 0.0027, 0.5, 0.2134], ["Ge", 0.2472, 0.75, 0.2134], ["Si", 0.5027, 0.0, 0.2134], ["Ge", 0.7472, 0.25, 0.2134], ["Si", 0.5027, 0.5, 0.2134], ["Ge", 0.7472, 0.75, 0.2134], ["Si", 0.1223, 0.375, 0.1778], ["Ge", 0.3778, 0.125, 0.1778], ["Si", 0.1223, 0.875, 0.1778], ["Ge", 0.3778, 0.625, 0.1778], ["Si", 0.6223, 0.375, 0.1778], ["Ge", 0.8778, 0.125, 0.1778], ["Si", 0.6223, 0.875, 0.1778], ["Ge", 0.8778, 0.625, 0.1778], ["Si", 0.0027, 0.25, 0.1423], ["Ge", 0.2472, 0.0, 0.1423], ["Si", 0.0027, 0.75, 0.1423], ["Ge", 0.2472, 0.5, 0.1423], ["Si", 0.5027, 0.25, 0.1423], ["Ge", 0.7472, 0.0, 0.1423], ["Si", 0.5027, 0.75, 0.1423], ["Ge", 0.7472, 0.5, 0.1423], ["Si", 0.1223, 0.125, 0.1067], ["Ge", 0.3778, 0.375, 0.1067], ["Si", 0.1223, 0.625, 0.1067], ["Ge", 0.3778, 0.875, 0.1067], ["Si", 0.6223, 0.125, 0.1067], ["Ge", 0.8778, 0.375, 0.1067], ["Si", 0.6223, 0.625, 0.1067], ["Ge", 0.8778, 0.875, 0.1067], ["Si", 0.0022, 0.0017, 0.0708], ["Ge", 0.2467, 0.2505, 0.0698], ["Si", 0.9988, 0.5051, 0.0714], ["Ge", 0.2528, 0.7447, 0.0716], ["Si", 0.498, 0.0065, 0.071], ["Ge", 0.7516, 0.2461, 0.0711], ["Si", 0.5032, 0.5008, 0.0705], ["Ge", 0.7452, 0.752, 0.0702], ["Si", 0.1181, 0.3806, 0.0362], ["Ge", 0.3804, 0.1321, 0.0322], ["Si", 0.1253, 0.872, 0.0385], ["Ge", 0.3862, 0.6278, 0.0331], ["Si", 0.6261, 0.3735, 0.0367], ["Ge", 0.8844, 0.1274, 0.0329], ["Si", 0.6173, 0.882, 0.0362], ["Ge", 0.8786, 0.6311, 0.0339], ["Si", 0.9864, 0.2792, 0.9988], ["Ge", 0.2628, 0.976, 0.0014], ["Si", 0.0252, 0.7413, 0.0012], ["Ge", 0.2306, 0.5186, 0.0003], ["Si", 0.5287, 0.2431, 0.9984], ["Ge", 0.7284, 0.019, 0.9995], ["Si", 0.4875, 0.78, 0.9986], ["Ge", 0.7653, 0.4815, 0.0003], ["Ba", 0.5331, 0.9691, 0.9156], ["Ba", 0.2479, 0.7049, 0.7565], ["O", 0.7129, 0.8323, 0.8809], ["Ba", 0.491, 0.2249, 0.4168], ["O", 0.0697, 0.6507, 0.8905], ["O", 0.2444, 0.1181, 0.8061], ["O", 0.8749, 0.3544, 0.4667], ["O", 0.8783, 0.3702, 0.9859], ["Ba", 0.9659, 0.713, 0.4251], ["Ba", 0.2714, 0.5295, 0.4286], ["O", 0.283, 0.7554, 0.3967], ["O", 0.4552, 0.981, 0.3908], ["O", 0.6346, 0.8142, 0.636], ["O", 0.252, 0.2661, 0.4021], ["O", 0.8497, 0.0122, 0.7931], ["Ba", 0.5293, 0.4816, 0.7558], ["Ba", 0.9869, 0.0239, 0.9385], ["O", 0.0658, 0.1671, 0.6504], ["O", 0.907, 0.0556, 0.4687], ["O", 0.2198, 0.3616, 0.8847], ["Ba", 0.4842, 0.5322, 0.9349], ["O", 0.5965, 0.4983, 0.6341], ["O", 0.4113, 0.0456, 0.6418], ["Ba", 0.7432, 0.4671, 0.4258], ["Ba", 0.0424, 0.4504, 0.9201], ["O", 0.3932, 0.3071, 0.7233], ["O", 0.7636, 0.2117, 0.6382], ["O", 0.5524, 0.7021, 0.7307], ["O", 0.3934, 0.8286, 0.5575], ["O", 0.1153, 0.6312, 0.4688], ["Ba", 0.1963, 0.3674, 0.7544], ["O", 0.6544, 0.8694, 0.4806], ["Ba", 0.839, 0.7909, 0.6008], ["O", 0.3755, 0.8666, 0.9862], ["Ba", 0.7841, 0.2044, 0.5069], ["Ba", 0.7166, 0.8529, 0.7556], ["O", 0.3273, 0.5242, 0.7891], ["O", 0.3535, 0.9073, 0.4675], ["O", 0.8879, 0.3223, 0.554], ["O", 0.1223, 0.6104, 0.3685], ["O", 0.5856, 0.1611, 0.4681], ["Ba", 0.7555, 0.3986, 0.8369], ["O", 0.9799, 0.9513, 0.3927], ["O", 0.1232, 0.639, 0.9888], ["O", 0.9034, 0.2996, 0.8815], ["O", 0.7976, 0.9844, 0.5629], ["Ba", 0.5864, 0.3183, 0.6713], ["O", 0.9814, 0.8054, 0.9666], ["Ba", 0.2807, 0.2251, 0.9385], ["Ba", 0.476, 0.6763, 0.6078], ["Ba", 0.5906, 0.6813, 0.8495], ["O", 0.6302, 0.149, 0.8854], ["O", 0.1191, 0.112, 0.3662], ["O", 0.6262, 0.1404, 0.9859], ["Ba", 0.7759, 0.7421, 0.939], ["Ba", 0.2669, 0.1611, 0.6785], ["Ba", 0.7884, 0.4613, 0.597], ["O", 0.0504, 0.2344, 0.9643], ["Ba", 0.4429, 0.1417, 0.7653], ["Ba", 0.7077, 0.6415, 0.6782], ["Ba", 0.6174, 0.0295, 0.6165], ["Ba", 0.8615, 0.878, 0.5097], ["O", 0.6231, 0.1081, 0.3643], ["Ba", 0.9325, 0.1505, 0.5959], ["Ba", 0.4592, 0.2596, 0.8561], ["O", 0.8079, 0.647, 0.5507], ["O", 0.7157, 0.5186, 0.959], ["O", 0.4343, 0.6166, 0.4681], ["O", 0.3129, 0.7478, 0.646], ["O", 0.5933, 0.4667, 0.8797], ["O", 0.6226, 0.6129, 0.3679], ["O", 0.8811, 0.7698, 0.7153], ["O", 0.7709, 0.2495, 0.397], ["O", 0.4856, 0.3083, 0.9639], ["Ba", 0.9516, 0.5113, 0.5086], ["O", 0.6026, 0.0306, 0.7337], ["Ba", 0.8025, 0.0411, 0.855], ["Ba", 0.2362, 0.9673, 0.4189], ["O", 0.1063, 0.5529, 0.7287], ["Ba", 0.5132, 0.7754, 0.4277], ["Ba", 0.9879, 0.2326, 0.4269], ["O", 0.3555, 0.0862, 0.8906], ["Ba", 0.0765, 0.028, 0.7685], ["O", 0.4776, 0.4508, 0.3922], ["Ba", 0.2525, 0.9154, 0.6083], ["Ba", 0.0894, 0.6645, 0.6669], ["Ba", 0.7642, 0.191, 0.7547], ["Ba", 0.8911, 0.5742, 0.749], ["O", 0.1525, 0.765, 0.8113], ["O", 0.3818, 0.7357, 0.8842], ["O", 0.2039, 0.0042, 0.9607], ["Ba", 0.1016, 0.2087, 0.8534], ["O", 0.6012, 0.2812, 0.7984], ["Ba", 0.9312, 0.3296, 0.6795], ["O", 0.2621, 0.4809, 0.9577], ["Ba", 0.7445, 0.0061, 0.4276], ["Ba", 0.4403, 0.8723, 0.6905], ["Ba", 0.6375, 0.6558, 0.5065], ["Ba", 0.2534, 0.9342, 0.8504], ["Ba", 0.9923, 0.9727, 0.6825], ["O", 0.2084, 0.9684, 0.7134], ["O", 0.9544, 0.4726, 0.3923], ["Ba", 0.2859, 0.7346, 0.5047], ["O", 0.7306, 0.4117, 0.717], ["O", 0.7879, 0.6114, 0.812], ["Ba", 0.2528, 0.5771, 0.8492], ["O", 0.031, 0.86, 0.6301], ["O", 0.5529, 0.7374, 0.9642], ["O", 0.7497, 0.7891, 0.3965], ["O", 0.0363, 0.9884, 0.8755], ["O", 0.762, 0.9712, 0.9578], ["Ba", 0.7241, 0.2916, 0.9257], ["Ba", 0.4987, 0.9956, 0.5087], ["Ba", 0.2127, 0.7622, 0.9305], ["O", 0.9113, 0.5423, 0.6471], ["O", 0.811, 0.6294, 0.4668], ["O", 0.0012, 0.224, 0.7407], ["Ba", 0.9537, 0.7592, 0.8435]]}, "definitions": "The barrier for holes is the channel's valence edge less the insulator's, and that for electrons is the insulator's conduction edge less the channel's. By our own rule, the glass's valence edge passes over one filled level for every 20 anions, which in oxides usually puts it 0.2 to 0.7 eV under the highest, and with nitrogen can put it further. Its conduction edge passes over up to as many empty levels that are spread over fewer than ten atoms.", "run_times": ["r²SCAN and HSE06 on the channel's crystal in our DFT code (8 atoms): 40 s on 16 vCPUs (AMD EPYC).", "melt, quench and vibrations of the glass with PET-MAD, 6 runs (88 atoms): 935 to 1,506 s each on 4 vCPUs (AMD EPYC).", "r²SCAN relaxation of the glass in our DFT code, 6 runs (88 atoms): 201 to 2,735 s each on 16 vCPUs (AMD EPYC, Intel Xeon).", "levels of the glass in our DFT code, once with HSE06 and twice with dielectric-dependent PBE0, 6 runs (88 atoms): 299 to 526 s each on 16 vCPUs (AMD EPYC, Intel Xeon).", "melt and quench of the insulator on the channel with PET-MAD, 10 runs (206 atoms): 515 to 1,121 s each on 16 vCPUs (AMD EPYC, Intel Xeon).", "r²SCAN relaxation of the stack in our DFT code, 10 runs (206 atoms): 243 to 669 s each on 16 vCPUs (AMD EPYC, Intel Xeon)."]}